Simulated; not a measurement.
{"formula": "Zr2Ta4In3C3", "space_group": "C2/c", "property": "orbital make-up of the electronic states", "method": {"name": "r²SCAN, with Löwdin's projections of the states", "program": "our DFT code", "known_error": "In our tests on 61 crystals, our DFT code and VASP agreed within 0.05 eV on a centre and 1 point on a share nine times in ten, but another choice of orbitals often changes a share by 10 to 60% of itself, and typically moves a centre by 0.1 eV, or by 0.3 for an early metal's d and 0.7 for a metal's p."}, "notes": ["Our DFT code projects the states on free atoms' orbitals, made orthogonal by Löwdin's method, and our own script averages over energy, so counts and shares are approximate.", "A shell's centre is the mean energy of the middle 80% of its filled states, over all its element's atoms, and its marks are the means around their 10% and 90% points. Its count includes its share of the bonds, so a formally empty shell has one too.", "Energies are from the Fermi level, and states are counted down to −17 eV. A shell may have gaps between its marks, so its centre is a mean and needn't be a level. Weight in a distant band can pull a mark far out, and the centre too.", "Densities of states are of both spins, and are converged to about 5%, except beside narrow peaks and in dips. Those at the Fermi level are averaged over about 0.1 eV, so beside a steep edge they take in its tail.", "The rest of the states lies in shells that aren't named, such as most elements' outer s, or in no orbital, as between the atoms. Most metals' empty p shells aren't projected on, so their neighbours' counts and shares take in part of that weight.", "These states are calculated without spin–orbit coupling, which would split In 5p and Ta 5d."], "values": {"filled_shells": {"Zr 4d": {"electrons_per_atom": 3.0, "centre_eV": -3.05, "lower_mark_eV": null, "upper_mark_eV": -0.7}, "Ta 5d": {"electrons_per_atom": 3.9, "centre_eV": -3.33, "lower_mark_eV": null, "upper_mark_eV": -0.8}, "In 5s": {"electrons_per_atom": 1.1, "centre_eV": -6.13, "lower_mark_eV": -9.0, "upper_mark_eV": -2.7}, "In 5p": {"electrons_per_atom": 2.2, "centre_eV": -3.42, "lower_mark_eV": -7.7, "upper_mark_eV": -1.4}, "C 2p": {"electrons_per_atom": 3.2, "centre_eV": -4.75, "lower_mark_eV": -6.3, "upper_mark_eV": -3.3}}, "states_at_the_fermi_level_per_eV_per_atom": 0.29, "mean_states_per_eV_per_atom_in_ranges_from_the_fermi_level": {"−1.5 to 0 eV": 0.33, "−0.3 to 0 eV": 0.26, "0 to 0.3 eV": 0.36, "0 to 1.5 eV": 0.47}, "shares_at_the_fermi_level_percent": {"Ta 5d": 55, "Zr 4d": 23, "In 5p": 12, "C 2p": 5, "In 5s": 1, "the rest": 4}, "states_at_the_fermi_level_per_eV_per_atom_of_its_element": {"Zr 4d": 0.4, "Ta 5d": 0.49, "In 5s": 0.01, "In 5p": 0.14, "C 2p": 0.057}}, "structure": {"cell": {"a": 9.63, "b": 5.553, "c": 14.974, "beta": 102.51}, "sites": [["Zr", "8f", 0.0496, 0.0812, 0.9079], ["Ta", "8f", 0.1102, 0.4101, 0.0799], ["Ta", "8f", 0.2263, 0.4195, 0.4199], ["In", "4e", 0, 0.555, 0.25], ["In", "8f", 0.1813, 0.0968, 0.2516], ["C", "4c", 0.25, 0.25, 0], ["C", "8f", 0.0856, 0.2562, 0.4999]], "relaxed_in": "r²SCAN", "starting_structure": "a calculated one from the Open Quantum Materials Database"}, "ground_state": {"method": "r²SCAN", "program": "our DFT code", "energy_above_hull_meV_per_atom": 21, "magnetic_order": "none"}, "notes_on_the_results": {"notes": ["Part of Zr 4d lies far down, among the s bands, which pull its lower mark down to −8.0 eV, so that isn't given as a value.", "Part of Ta 5d lies far down, among the s bands, which pull its lower mark down to −8.1 eV, so that isn't given as a value.", "Within 1.5 eV of the Fermi level the density of states, per eV and atom and averaged over about 0.1 eV, is highest (0.61) at the upper end of that range. Within 1.5 eV of the Fermi level it is lowest (0.26) at −0.15 eV."]}, "run_times": {"this_property": ["Our DFT code, r²SCAN single point with density of states (24 atoms, 8×8×8 k-mesh, 14×14×14 k-mesh for the density of states): 11 min on 16 vCPUs (Intel Xeon)."]}}